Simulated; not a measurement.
{"step": "AlH2(iPr-amd)* → AlH(iPr-amd)* + H*", "abbreviations": {"iPr-amd": "N,N'-diisopropylacetamidinate, C8H17N2"}, "face": "NiAl(100)", "about": "Part of a network of reactions for the thermal atomic layer deposition of NiAl on itself. The slab was cut from the crystal at rev-vdW-DF2's lattice (a = 2.881 Å), and is 8.6 Å thick, with its lowest 57% of atoms held and Al outermost. In rev-vdW-DF2 its surface energy is 26% above that of the lowest face that was tried, (110), at chemical potentials midway between those of the film's equilibria with its two neighbouring solids. In rev-vdW-DF2's tests of this slab with Cl, CO and an adatom, a finer k-mesh than the energies' moved an energy of adsorption by up to 0.02 eV (1.4%), a wider cell (where the site was the same) by 0.007 eV (0.4%), and more held layers by 0.03 eV (1.9%), where the percentages are of those energies' mean size.", "method": "Plane-wave PAW DFT in our DFT code. rev-vdW-DF2 made the structures and vibrations, from starts that learned potentials proposed, and r²SCAN+rVV10, optB88-vdW and RPBE are single points on those structures. optB88-vdW is close kin to rev-vdW-DF2, so their agreement shows little, and RPBE has no dispersion, so it binds large fragments too weakly. A star marks what is adsorbed. Each fragment is alone in its cell on a clean face, where a film that grows is crowded and rough. Energies are electronic, with no zero-point energy unless they say so. The slab is Al72Ni54, with its lowest 72 atoms held, in a cell of 1.49 nm² by 27.5 Å, with a dipole correction. Its k-mesh is 2×2 shifted for structures and 3×3 shifted for energies, which are extrapolated from a Gaussian smearing of 0.2 eV. Each energy had a search for lower electronic states. rev-vdW-DF2's also tested for a magnet, and the other methods have spin only where it found one. Wavenumbers are with the slab held still, so by the reduced mass the stretch of a bond to one of its atoms is too low, by up to about half where that atom is much the lighter. Reactants and products are each at their lowest found, and apart, from runs that aren't among those timed here. Free molecules and solids were relaxed in rev-vdW-DF2 too, in cells and meshes of their own, and each method has one cutoff for them and the slab. Atoms count as bonded within 1.22 times the sum of their covalent radii plus 0.1 Å, and hollows of different stacking aren't told apart.", "search": "The learned potential PET-MAD began 18 scans and 40 guesses with the bonds half made, and refined the lowest, which it also tried at 24 other places. Another learned potential climbed from 32 copies of the lowest tops. A second search began from a low pose of AlH2(iPr-amd)* that DFT had relaxed. DFT tried 6 of the lowest paths, and a lower one may exist. Moves between sites and conformers are taken to be faster than the step. One calculator jumped between all these structures, which is the likely cause of any warning on its trajectory's energy.", "known_errors": ["Against 15 barriers of small molecules on Ru, Rh, Ir and NiAl, derived from measurements (three are those of functionals that match molecular beams, one of them RPBE), the mean absolute error was 0.41 eV (46% of the mean size) in rev-vdW-DF2, 0.50 (55%) in r²SCAN+rVV10, 0.35 (39%) in optB88-vdW and 0.16 (18%) in RPBE. On average rev-vdW-DF2 put the 7 from the gas 0.56 eV (77%) too low, the 5 splittings on the surface 0.29 eV (31%) too low and the 3 recombinations 0.28 eV (22%) too high. In rev-vdW-DF2, 29 differences between them of over 0.2 eV (0.87 on average) were 58% off, and 86% had the right sign. So rev-vdW-DF2 missed our pass mark (0.2 eV and 25%, with differences under 50% off and 85% right in sign). RPBE met it. Trends between faces are barely tested. No measured case had a halogen, a precursor or a large ligand, or was on Mo or a silicide.", "In all 26 whole reactions that were checked against tabulated enthalpies (of metal halides, carbonyls and RuO₄), all four methods put the way from the gaseous precursor to the film too far uphill, by a mean 1.6 to 1.9 eV a molecule (47% to 57% of the mean size). Their spread doesn't show this error, and how it's shared among the steps is unknown.", "A random 162 steps were searched again on PET-MAD alone, about three times as hard and from another seed. In rev-vdW-DF2 its top was over 0.1 eV lower (about 14% of a typical barrier) in 24, and that much higher in 11. Only 10 of the lower ones were converged saddles that lead to the products, and those were at most 0.5 eV lower.", "As a test of the program alone, VASP made r²SCAN+rVV10 single points on the same structures for 1099 steps of smaller fragments without spin. Its barriers differed from our DFT code's by a mean 0.004 eV (0.6% of their mean size), and by at most 0.03."], "outcome": "The top is a saddle that was converged on DFT's forces, with a negative curvature along its mode. DFT relaxations from its two sides gave the structures before and after it. Those could stop at 0.05 eV/Å, so either may be a shelf and no true minimum.", "top_above_the_reactants_eV": {"rev-vdW-DF2": 0.57, "r²SCAN+rVV10": 0.64, "optB88-vdW": 0.57, "RPBE": 0.47, "range": "0.17 eV, 30% of their mean size (0.07 eV without RPBE)"}, "top_above_the_free_molecule_eV": {"rev-vdW-DF2": -2.48, "r²SCAN+rVV10": -2.72, "optB88-vdW": -2.59, "RPBE": -0.36, "range": "2.36 eV, 116% of their mean size (0.24 eV without RPBE)", "signs": "agree"}, "reaction_energy_eV": {"rev-vdW-DF2": -0.15, "r²SCAN+rVV10": -0.11, "optB88-vdW": -0.21, "RPBE": -0.25, "range": "0.14 eV, 78% of their mean size (0.10 eV without RPBE)", "signs": "agree"}, "rates": {"about": "By transition-state theory, at kT/h over the highest in free energy of the top and the two sides, with no tunnelling, diffusion or count of equivalent paths. Where two fragments meet, a constant is per site, and is to be multiplied by both coverages. The adsorbate's atoms vibrate harmonically on a rigid slab, with imaginary modes and those under 50 cm⁻¹ raised to that, which understates the entropy of what is loosely bound.", "°C": [200, 300, 400], "forward": {"rev-vdW-DF2_zero_point_change_to_the_top_eV": -0.07, "rev-vdW-DF2_prefactor_over_the_top_at_300_°C_per_s": "1.2e+13", "log10_rate_constant_per_s": {"rev-vdW-DF2": [7.7, 8.7, 9.4], "r²SCAN+rVV10": [6.9, 8.1, 8.8], "optB88-vdW": [7.7, 8.7, 9.4], "RPBE": [8.7, 9.5, 10.1], "range": [1.8, 1.4, 1.3], "range_without_RPBE": [0.8, 0.6, 0.6]}}, "backward": {"rev-vdW-DF2_zero_point_change_to_the_top_eV": -0.05, "rev-vdW-DF2_prefactor_over_the_top_at_300_°C_per_s": "6.9e+12", "log10_rate_constant_per_s": {"rev-vdW-DF2": [5.7, 7.0, 7.9], "r²SCAN+rVV10": [5.4, 6.7, 7.7], "optB88-vdW": [5.1, 6.5, 7.5], "RPBE": [5.6, 6.9, 7.8], "range": [0.6, 0.5, 0.4], "range_without_RPBE": [0.6, 0.5, 0.4]}}, "from_the_gas": {"about": "Of an ideal gas that is trapped at every collision, and then either leaves or takes this step, on 15 sites a nm².", "collisions_per_site_and_s_at_10_Pa": [6200.0, 5600.0, 5200.0], "log10_chance_per_collision": {"rev-vdW-DF2": [0.0, 0.0, 0.0], "r²SCAN+rVV10": [0.0, 0.0, 0.0], "optB88-vdW": [0.0, 0.0, 0.0], "RPBE": [-3.5, -4.2, -4.7], "range": [3.5, 4.2, 4.7], "range_without_RPBE": [0.0, 0.0, 0.0]}}}, "in_rev-vdW-DF2": {"apart": {"AlH2(iPr-amd)*": "Al to 3 Al; C to 1 Al; N to 2 Al; N to 1 Al; H to 1 Al", "AlH(iPr-amd)*": "Al to 3 Al; C to 1 Al; N to 1 Al (×2)", "H*": "H to 1 Al"}, "along_the_path": {"before": {"eV_against_the_top_on_the_structures_mesh": -0.31, "parting_Al1–H30_Å": 1.65, "bonded": "Al to 1 Al; C to 1 Al; N to 1 Al (×2); H to 1 Al"}, "top": {"eV_against_the_top_on_the_structures_mesh": 0.0, "parting_Al1–H30_Å": 2.0, "bonded": "Al to 3 Al; C to 1 Al; N to 1 Al (×2); H to 1 Al"}, "after": {"eV_against_the_top_on_the_structures_mesh": -0.61, "parting_Al1–H30_Å": 3.54, "bonded": "Al to 3 Al; C to 1 Al; N to 1 Al (×2); H to 1 Al"}}, "at_the_top": {"bonds_to_the_slab_Å": {"Al1–Al(s)": [2.56, 3.14, 3.16], "C6–Al(s)": [2.08], "N7–Al(s)": [2.01], "N18–Al(s)": [2.02], "H30–Al(s)": [1.86]}, "own_bonds_Å": {"Al1–C6": 2.5, "C2–C6": 1.52, "Al1–N7": 1.97, "C6–N7": 1.57, "N7–C8": 1.51, "C8–C10": 1.53, "C8–C14": 1.53, "Al1–N18": 1.96, "C6–N18": 1.58, "N18–C19": 1.51, "C19–C21": 1.53, "C19–C25": 1.53, "Al1–H29": 1.59, "Al1–H30": 2.0}, "bader_charge_e": -2.23, "bader_charges_e": {"Al1": 2.11, "C2": 0.02, "C6": -0.13, "N7": -1.46, "C8": 0.31, "C10": 0.0, "C14": 0.01, "N18": -1.45, "C19": 0.31, "C21": 0.0, "C25": 0.0}, "work_function_eV": {"clean": 4.24, "with_it": 3.58}, "largest_move_of_a_slab_atom_Å": 0.2, "wavenumbers_cm-1": "568i 67 83 88 92 113 125 145 165 202 204 205 222 231 248 262 288 295 317 330 347 368 402 413 429 449 504 531 588 600 634 655 679 696 731 820 835 896 898 911 916 918 927 1015 1027 1063 1067 1081 1086 1110 1130 1148 1153 1286 1291 1318 1318 1335 1339 1357 1358 1361 1409 1410 1419 1420 1424 1436 1440 1444 1446 1454 1840 2886 2890 2895 2900 2913 2925 2933 2972 2973 2982 2983 3000 3011 3013 3018 3033 3043", "structure_Å": "Al1 0.00 0.00 2.26; C2 0.01 -3.54 3.03; H3 -0.85 -4.20 2.91; H4 0.00 -3.16 4.07; H5 0.90 -4.17 2.92; C6 0.00 -2.48 1.94; N7 -1.24 -1.52 2.03; C8 -2.16 -1.62 3.22; H9 -1.53 -1.74 4.11; C10 -2.94 -0.31 3.39; H11 -3.57 -0.37 4.29; H12 -2.29 0.57 3.49; H13 -3.62 -0.15 2.53; C14 -3.17 -2.77 3.17; H15 -3.96 -2.55 2.42; H16 -2.73 -3.74 2.93; H17 -3.68 -2.86 4.15; N18 1.23 -1.50 2.01; C19 2.17 -1.62 3.19; H20 1.55 -1.78 4.08; C21 2.92 -0.30 3.40; H22 2.25 0.56 3.56; H23 3.58 -0.39 4.28; H24 3.57 -0.08 2.53; C25 3.20 -2.75 3.09; H26 2.77 -3.71 2.78; H27 3.68 -2.89 4.07; H28 4.00 -2.48 2.38; H29 -0.04 0.61 3.73; H30 0.92 1.51 1.31; Al(s) -0.03 0.86 -0.15; Al(s) -1.95 -1.29 0.16; Al(s) 1.93 -1.30 0.12; Al(s) -0.01 -3.36 0.06"}}, "notes": ["Whatever has over nine atoms other than H is in a wider cell than the rest. Each energy is taken against its own cell's clean slab.", "No barrier was sought between the gas and its adsorbed state."], "run_times": ["a search for a fragment's poses with the learned potential PET-MAD (156 atoms): 1,797 s on 16 vCPUs (Intel Xeon).", "a search for a step's saddles with the learned potential PET-MAD, 2 runs (156 atoms): 1,468 to 1,505 s each on 16 vCPUs (AMD EPYC, Intel Xeon).", "rev-vdW-DF2 search for a saddle and its ends in our DFT code, with the learned potential PET-MAD choosing the steps, 2 runs (156 atoms): 1,796 to 2,464 s each on 16 vCPUs (Intel Xeon).", "rev-vdW-DF2 relaxation of a slab in our DFT code (126 atoms): 69 s on 16 vCPUs (Intel Xeon).", "rev-vdW-DF2 single point on a slab in our DFT code, with a search for lower electronic states, 3 runs (126 to 156 atoms): 41 to 721 s each on 16 vCPUs (AMD EPYC).", "r²SCAN+rVV10 single point on a slab in our DFT code, with a search for lower electronic states, 2 runs (126 to 156 atoms): 311 to 415 s each on 16 vCPUs (AMD EPYC, Intel Xeon).", "optB88-vdW single point on a slab in our DFT code, with a search for lower electronic states, 2 runs (126 to 156 atoms): 103 to 259 s each on 16 vCPUs (AMD EPYC, Intel Xeon).", "RPBE single point on a slab in our DFT code, with a search for lower electronic states, 2 runs (126 to 156 atoms): 64 to 196 s each on 16 vCPUs (AMD EPYC, Intel Xeon).", "searches for saddles and their ends with a learned potential, and not DFT (156 atoms): 18 s on one shared H100.", "rev-vdW-DF2 force constants of an adsorbate by finite differences in our DFT code, 5 runs (156 atoms): 1,118 to 3,548 s each on 16 vCPUs (AMD EPYC, Intel Xeon)."]}